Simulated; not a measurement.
{"formula": "Ga2SbAs", "space_group": "I-42d", "property": "orbital make-up of the electronic states", "method": {"name": "r²SCAN+rVV10, with Löwdin's projections of the states", "program": "our DFT code", "known_error": "In our tests on 61 crystals, our DFT code and VASP agreed within 0.05 eV on a centre and 1 point on a share nine times in ten, but another choice of orbitals often changes a share by 10 to 60% of itself, and typically moves a centre by 0.1 eV, or by 0.3 for an early metal's d and 0.7 for a metal's p."}, "notes": ["Our DFT code projects the states on free atoms' orbitals, made orthogonal by Löwdin's method, and our own script averages over energy, so counts and shares are approximate.", "A shell's centre is the mean energy of the middle 80% of its filled states, over all its element's atoms, and its marks are the means around their 10% and 90% points. Its count includes its share of the bonds, so a formally empty shell has one too.", "Energies are from the valence-band top, and states are counted down to −17 eV. A shell may have gaps between its marks, so its centre is a mean and needn't be a level. Weight in a distant band can pull a mark far out, and the centre too.", "The shares of the highest filled and the lowest empty state are means over any states that are degenerate with them. Those within 0.3 eV can differ, since a flatter band nearby can outweigh that state.", "The rest of the states lies in shells that aren't named, such as most elements' outer s, or in no orbital, as between the atoms.", "These states are calculated without spin–orbit coupling, which would split Sb 5p.", "The remaining notes are on the crystal's structure and ground state.", "Without spin–orbit coupling, a narrow gap in r²SCAN+rVV10 of a compound of Sb, Te, Hg or Tl can be too wide as well as too narrow.", "With spin–orbit coupling a gap in r²SCAN+rVV10 is usually too narrow, so it needn't be nearer the real one than the gap without."], "caution": "Some of these results are doubtful; see the notes after them.", "structure": {"cell": {"a": 5.88, "c": 11.717}, "sites": [["Ga", "8d", 0.2749, 0.25, 0.125], ["Sb", "4a", 0, 0, 0], ["As", "4b", 0, 0, 0.5]], "relaxed_in": "r²SCAN+rVV10", "starting_structure": "a calculated one from the Alexandria database"}, "values": {"filled_shells": {"Ga 4s": {"electrons_per_atom": 1.1, "centre_eV": -7.02, "lower_mark_eV": -11.6, "upper_mark_eV": -3.7}, "Ga 4p": {"electrons_per_atom": 1.9, "centre_eV": null, "lower_mark_eV": null, "upper_mark_eV": -1.3}, "Sb 5s": {"electrons_per_atom": 1.4, "centre_eV": -9.51, "lower_mark_eV": -10.9, "upper_mark_eV": -5.1}, "Sb 5p": {"electrons_per_atom": 3.4, "centre_eV": -2.86, "lower_mark_eV": -6.5, "upper_mark_eV": -1.0}, "As 4s": {"electrons_per_atom": 1.4, "centre_eV": -11.3, "lower_mark_eV": -12.7, "upper_mark_eV": -6.7}, "As 4p": {"electrons_per_atom": 3.6, "centre_eV": -3.39, "lower_mark_eV": -6.7, "upper_mark_eV": -1.2}}, "shares_within_0.3_eV_of_the_valence_band_top_percent": {"Sb 5p": 42, "As 4p": 37, "Ga 4p": 19, "the rest": 2}, "shares_within_0.3_eV_of_the_conduction_band_bottom_percent": {"Ga 4s": 44, "As 4s": 16, "Ga 4p": 14, "Sb 5s": 13, "Sb 5p": 6, "As 4p": 5, "the rest": 2}, "shares_of_the_highest_filled_state_percent": {"Sb 5p": 44, "As 4p": 36, "Ga 4p": 17, "the rest": 2}, "shares_of_the_lowest_empty_state_percent": {"Ga 4s": 58, "As 4s": 22, "Sb 5s": 18, "Ga 4p": 1, "the rest": 1}}, "ground_state": {"method": "r²SCAN+rVV10", "program": "our DFT code", "energy_above_hull_meV_per_atom": 17, "magnetic_order": "none"}, "notes_on_the_results": {"notes": ["Part of Ga 4p lies far down, among the s bands, which pull its lower mark down to −11.0 eV, and can pull its centre too, which comes out at −4.19 eV, so neither is given as a value.", "At the conduction-band bottom the band is so light that few k-points lie near it, so the shares within 0.3 eV of it may be off by 10 points."]}, "run_times": {"this_property": ["Our DFT code, r²SCAN+rVV10 single point with density of states (8 atoms, 6×6×6 k-mesh, 11×11×11 k-mesh for the density of states): 18 s on 16 vCPUs (AMD EPYC)."]}}